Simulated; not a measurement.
{"formula": "Cs2AgF4", "space_group": "Cmce", "property": "the band gap in LAK, TASK, mTASK or HLE17, semilocal stand-ins for a hybrid", "method": {"name": "a meta-GGA made for gaps, starting from the crystal as relaxed in r²SCAN", "program": "VASP 6.6.1", "settings": {"functional": "LAK"}, "run_in": "LAK", "in_general": "Each meta-GGA is self-consistent on the ground state's structure and magnetic order, without spin–orbit coupling. In our tests against measured gaps, mean errors for s–p semiconductors and wide-gap insulators were: TASK +0.1 and −0.5 eV, mTASK +0.4 and +0.5, LAK −0.2 and −2.4, HLE17 −0.3 and −1.7, and r²SCAN −0.6 and −2.5. All were low for oxides with empty d shells, and TASK averaged −0.7 in oxides and fluorides. VASP gives the levels, and our own scripts find the band edges. Any check in GPAW calls Libxc through a wrapper of our own for LAK and HLE17, and makes some of its PAW files afresh.", "caveats": ["An early structure has it in I4/mmm. This is the accepted orthorhombic one, with long and short Ag–F bonds in each layer."]}, "structure": {"cell": {"a": 14.309, "b": 6.45, "c": 6.45}, "sites": [["Cs", "8d", 0.3571, 0, 0], ["Ag", "4a", 0, 0, 0], ["F", "8d", 0.1491, 0, 0], ["F", "8f", 0, 0.2307, 0.2307]], "relaxed_in": "r²SCAN", "starting_structure": "a calculated one from the Materials Project"}, "values": {"band_gap_in_LAK_in_eV": 0.85, "excess_of_the_least_direct_gap_over_the_band_gap_in_LAK_in_eV": 0.55}, "notes_on_the_results": {"notes": ["Band gap in LAK, by VASP, on the structure and in the magnetic order that r²SCAN gave: 0.85 eV, from the top of the valence bands at Γ in the majority spin to the bottom of the conduction bands at the zone-boundary point k = (1, 0, 0.5) in the other. The least direct gap within one spin is 1.40 eV, at a point near k = (0, 0.19, 0.24). Here k is in the reciprocal axes of the conventional cell.", "Band gap in r²SCAN itself, by our DFT code in the ground state: 0.76 eV, from the top of the valence bands at Γ in the majority spin to the bottom of the conduction bands at the zone-boundary point k = (1, 0, 0.5) in the other.", "Moments within atomic spheres in LAK: Ag 0.58 μB (r²SCAN has 0.56)."]}, "run_times": {"this_calculation": ["VASP, LAK ground state and band-edge search, including its r²SCAN start (14 atoms, 64 k-points, spin-polarised): 16 min on 16 vCPUs (Intel Xeon)."]}}